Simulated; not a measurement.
{"material": "amorphous SiO₂/largely crystalline HfO₂ with an oxide layer of 75% Lu and 25% Ho", "family": "dipole layers between amorphous silica and largely crystalline hafnia", "design": {"dopant": "Ho", "codopant": "Lu", "share": 75}, "added_cations_1e14_per_cm2": {"Ho": 1.81, "Lu": 5.44}, "method": "Learned potentials made this structure. NEP89 quenched the two films, and PET-MAD relaxed them, and then, with every mass set to 25 u, melted the middle of the stack at 5000 K, held it at 3200 K for 4.5 ps, cooled it to 1400 K in 9 ps and then to 100 K, and relaxed it. r²SCAN in our DFT code at 500 eV (PAW, Γ point, dipole correction) then relaxed it for up to 12 steps, towards 0.12 eV/Å. Atoms tagged 0 stayed where the potentials put them, and those tagged 2 moved as one body. The undoped stacks' and crystalline oxides' values were calculated beforehand in our DFT code, with the same PAW files. A threshold shift is the vacuum step of a blank, which is the same stack with a layer of HfO₂, less this stack's. The learned potential is poor for open 4f shells, so it melted Y in place of Ho, and only the DFT relaxation tells the two apart. There Ho is trivalent, with its 4f electrons held in the core, so their levels are left out of the gap.", "check_against_measurements": "This method missed its check: for six elements, differences between mean shifts were 0.32 V off, where 0.25 was allowed and predicting no change gives 0.44. That supports a large change's direction, and not its size. The other quantities are unchecked. No measured shift was compared for Ho. No measured shift was compared for Lu.", "limits": "There is no silicon channel, gate metal or fixed charge, and the layer was put at the interface by hand. The potentials have no explicit long-range electrostatics. PET-MAD's energies favour large dipoles more than r²SCAN's do, so it probably exaggerates differences between layers. The slab's free faces can set its gap. The melt's height is fixed by an assumed volume for each oxide, which the added thickness mostly repeats.", "note": "This is one small glass. Its step scatters from glass to glass by 0.6 to 1.2 V, depending on the layer, so only the mean of many is a prediction. A state's shares are as our DFT code divides it among the atoms, and another division would give other shares.", "caution": "Some of these results are doubtful; see the notes after them.", "zero_of_the_shifts": "The blank only adds HfO₂ to HfO₂, which should shift nothing, yet its vacuum step lies 0.26 ± 0.05 V from that of the stack with no layer, for an unknown cause. So the zero of these shifts is unsure by about that much, and those from the blank were mostly more negative than the measured ones. This layer's mean shift is negative from the blank and positive from the stack with no layer, so the calculation doesn't show which way it moves a threshold.", "threshold_shift_of_all_cells_V": {"mean": -0.136, "standard_error": 0.077, "cells": 128, "mean_from_the_stack_with_no_layer": 0.129}, "r2SCAN": {"vacuum_step_hafnia_less_silica_eV": -1.177, "slab_gap_eV": 4.19, "highest_filled_state_shares": {"O": 0.93, "Si": 0.0, "Hf": 0.02, "Lu": 0.03, "Ho": 0.02}, "lowest_empty_state_shares": {"O": 0.43, "Si": 0.0, "Hf": 0.54, "Lu": 0.02, "Ho": 0.0}, "threshold_shift_V": -0.316, "largest_force_left_eV_per_angstrom": 0.814, "dopants": {"Ho": {"effective_coordination_number": 4.99, "oxygen_bond_angstrom": 2.262, "share_of_its_oxygens_on_Si": 0.3, "share_of_its_oxygens_on_Hf": 0.7}, "Lu": {"effective_coordination_number": 4.82, "oxygen_bond_angstrom": 2.2, "share_of_its_oxygens_on_Si": 0.52, "share_of_its_oxygens_on_Hf": 0.48}}, "Si_O_Si_bridges": 41, "oxygens_on_one_Si": 14, "O_O_bonds": 0}, "HSE06_on_that_structure": {"vacuum_step_hafnia_less_silica_eV": -1.28, "slab_gap_eV": 5.258}, "structure_from_the_learned_potentials": {"cell_angstrom": [10.5, 10.5, 29.0], "elements": "O Si Si O O Si Si O O Si O O Si O O O O O Si O O O O O O O O O Si O O Si O O O Si Si O O O Si O O O Si O O Si O O Si Si Si O Si O O O O Si O O Si Si Si O Si Si O O O O Hf Hf O Hf Hf O O O Hf Hf O O O O O O O O O O Hf O O O Hf Hf Hf O O O O O O Hf O Hf O O O O O O O O O Hf Hf Hf O O O Hf O O O Hf O O Hf Hf Hf O O Hf O O Hf O O Hf O Hf Lu Lu Ho O Lu O O O Lu O O Lu Lu O O O O O O Ho", "tags": "10001011111010010011000010101010111011110000100001011100011010100010011012111211221212221212222112122111222112121122222121111112121121222211112211111111111111111111", "positions_angstrom": [[10.179, 0.225, 9.849], [2.773, 7.508, 6.114], [5.548, 6.995, 6.918], [3.584, 1.217, 7.859], [2.82, 1.402, 10.329], [3.217, 6.475, 8.625], [0.04, 4.471, 10.431], [4.849, 10.324, 9.838], [6.17, 0.038, 12.233], [7.617, 9.925, 16.424], [7.717, 2.616, 9.255], [2.497, 7.604, 7.714], [2.819, 3.111, 13.993], [8.548, 8.969, 5.956], [0.393, 4.509, 6.693], [9.973, 9.491, 12.194], [6.854, 7.806, 7.43], [10.115, 5.268, 9.056], [4.149, 1.221, 9.413], [6.529, 6.331, 13.198], [9.142, 8.653, 8.527], [6.147, 5.694, 6.157], [2.276, 0.732, 5.727], [8.913, 0.657, 7.493], [0.785, 3.029, 10.24], [10.33, 0.14, 5.349], [0.927, 1.084, 12.063], [8.212, 4.478, 7.4], [10.058, 0.43, 11.445], [4.796, 1.503, 5.577], [9.303, 4.145, 11.459], [2.027, 4.667, 6.647], [3.105, 6.758, 10.195], [8.972, 1.464, 12.129], [5.133, 2.413, 9.938], [0.05, 9.358, 8.947], [6.274, 3.473, 9.458], [5.01, 0.655, 15.238], [3.624, 8.307, 14.579], [0.921, 9.677, 15.152], [6.69, 4.342, 6.857], [7.545, 0.778, 5.233], [4.416, 7.71, 5.962], [2.776, 3.269, 6.237], [6.213, 9.928, 10.707], [5.593, 3.934, 8.0], [2.401, 5.958, 5.679], [9.656, 5.201, 7.508], [9.346, 6.672, 6.897], [7.35, 3.243, 13.078], [8.824, 0.057, 5.961], [1.801, 2.215, 11.235], [0.012, 8.054, 11.553], [0.682, 8.388, 10.066], [1.202, 10.078, 6.054], [2.55, 5.073, 8.135], [4.798, 6.534, 8.278], [1.154, 5.357, 11.161], [2.385, 3.143, 12.403], [6.364, 1.635, 5.99], [6.562, 4.752, 10.348], [6.475, 1.238, 7.572], [8.887, 3.084, 12.628], [3.366, 1.736, 6.344], [7.773, 1.135, 8.556], [0.888, 9.844, 7.645], [2.318, 6.387, 11.537], [8.456, 7.984, 7.222], [6.737, 3.186, 5.745], [3.299, 5.976, 12.737], [7.432, 0.082, 9.76], [1.851, 8.677, 5.461], [2.652, 5.572, 18.028], [4.586, 2.142, 23.341], [5.427, 6.226, 15.653], [7.814, 3.095, 19.625], [1.152, 8.534, 19.689], [2.835, 0.994, 23.765], [9.766, 4.598, 20.111], [0.991, 4.373, 17.863], [2.832, 10.059, 22.238], [6.338, 10.058, 22.236], [8.884, 9.472, 17.454], [4.585, 3.395, 21.759], [4.667, 5.686, 18.492], [6.338, 8.685, 23.706], [9.836, 8.684, 23.717], [8.096, 8.647, 21.755], [2.029, 6.872, 19.28], [2.833, 6.246, 23.767], [4.585, 8.384, 18.026], [4.586, 0.67, 21.95], [9.833, 4.804, 22.242], [8.085, 5.923, 21.946], [6.336, 0.993, 23.764], [9.539, 2.107, 19.305], [8.234, 8.89, 19.572], [4.585, 7.392, 23.338], [9.009, 5.848, 18.649], [1.077, 8.646, 21.755], [8.088, 3.397, 21.758], [9.888, 9.996, 20.029], [0.436, 6.578, 14.657], [2.814, 9.753, 20.12], [1.084, 0.674, 21.949], [2.832, 4.806, 22.245], [4.584, 5.92, 21.952], [0.897, 3.298, 19.609], [2.239, 6.761, 16.501], [6.337, 3.434, 23.712], [10.341, 1.719, 16.487], [8.087, 0.673, 21.946], [6.542, 2.885, 15.667], [6.801, 8.515, 16.063], [1.084, 3.395, 21.762], [2.831, 8.686, 23.706], [6.335, 6.245, 23.765], [8.087, 2.14, 23.34], [6.335, 4.807, 22.241], [5.792, 6.997, 17.456], [4.586, 8.645, 21.755], [4.139, 3.345, 17.642], [1.06, 9.389, 17.877], [4.73, 3.824, 19.492], [8.125, 0.137, 15.037], [6.45, 4.607, 20.194], [7.412, 7.182, 18.677], [8.087, 7.392, 23.337], [7.989, 4.245, 18.063], [9.831, 3.432, 23.716], [5.421, 1.875, 16.939], [10.483, 0.696, 18.143], [1.082, 7.394, 23.339], [2.754, 4.306, 19.972], [9.832, 6.241, 23.767], [9.835, 10.054, 22.24], [9.835, 0.989, 23.767], [1.083, 5.921, 21.951], [4.557, 9.932, 19.169], [6.033, 2.239, 19.118], [3.94, 0.505, 17.666], [2.373, 6.653, 14.419], [2.835, 3.435, 23.717], [1.084, 2.14, 23.344], [7.272, 6.513, 11.25], [0.194, 8.052, 16.308], [3.058, 10.281, 15.663], [1.529, 1.603, 18.924], [6.518, 1.304, 13.888], [2.189, 1.737, 14.666], [2.166, 4.449, 14.775], [6.763, 0.365, 17.411], [6.012, 4.5, 14.346], [9.805, 7.507, 19.587], [9.862, 3.165, 13.945], [0.008, 0.986, 14.553], [5.704, 7.913, 14.258], [9.309, 7.04, 11.509], [1.447, 7.599, 12.301], [9.651, 6.212, 16.869], [6.45, 9.81, 20.047], [4.419, 3.222, 14.004], [6.383, 8.334, 10.843], [0.1, 4.512, 15.667]]}, "structure_after_r2SCAN": {"cell_angstrom": [10.5, 10.5, 29.0], "elements": "O Si Si O O Si Si O O Si O O Si O O O O O Si O O O O O O O O O Si O O Si O O O Si Si O O O Si O O O Si O O Si O O Si Si Si O Si O O O O Si O O Si Si Si O Si Si O O O O Hf Hf O Hf Hf O O O Hf Hf O O O O O O O O O O Hf O O O Hf Hf Hf O O O O O O Hf O Hf O O O O O O O O O Hf Hf Hf O O O Hf O O O Hf O O Hf Hf Hf O O Hf O O Hf O O Hf O Hf Lu Lu Ho O Lu O O O Lu O O Lu Lu O O O O O O Ho", "tags": "10001011111010010011000010101010111011110000100001011100011010100010011012111211221212221212222112122111222112121122222121111112121121222211112211111111111111111111", "positions_angstrom": [[10.157, 0.25, 9.765], [2.773, 7.508, 6.114], [5.548, 6.995, 6.918], [3.584, 1.217, 7.859], [2.828, 1.309, 10.314], [3.217, 6.475, 8.625], [0.133, 4.491, 10.384], [4.859, 10.249, 9.79], [6.102, -0.105, 12.213], [7.706, 9.917, 15.97], [7.71, 2.6, 9.263], [2.497, 7.604, 7.714], [3.02, 2.979, 13.777], [8.548, 8.969, 5.956], [0.393, 4.509, 6.693], [9.984, 9.533, 12.119], [6.854, 7.806, 7.43], [10.115, 5.268, 9.056], [4.149, 1.162, 9.394], [6.657, 6.467, 13.096], [9.142, 8.653, 8.527], [6.147, 5.694, 6.157], [2.276, 0.732, 5.727], [8.913, 0.657, 7.493], [0.847, 3.05, 10.115], [10.33, 0.14, 5.349], [0.878, 1.121, 11.955], [8.212, 4.478, 7.4], [10.02, 0.46, 11.347], [4.796, 1.503, 5.577], [9.341, 4.198, 11.333], [2.027, 4.667, 6.647], [3.127, 6.811, 10.164], [8.913, 1.517, 11.924], [5.143, 2.342, 9.922], [0.05, 9.358, 8.947], [6.254, 3.438, 9.451], [5.097, 0.678, 15.007], [3.902, 8.47, 14.197], [1.078, 9.63, 14.816], [6.69, 4.342, 6.857], [7.545, 0.778, 5.233], [4.416, 7.71, 5.962], [2.776, 3.269, 6.237], [6.213, 9.874, 10.649], [5.593, 3.934, 8.0], [2.401, 5.958, 5.679], [9.656, 5.201, 7.508], [9.346, 6.672, 6.897], [7.42, 3.392, 12.895], [8.824, 0.057, 5.961], [1.806, 2.206, 11.136], [0.126, 8.099, 11.536], [0.725, 8.414, 10.024], [1.202, 10.078, 6.054], [2.55, 5.073, 8.135], [4.798, 6.534, 8.278], [1.222, 5.372, 11.138], [2.36, 3.165, 12.275], [6.364, 1.635, 5.99], [6.514, 4.702, 10.365], [6.475, 1.238, 7.572], [8.943, 3.119, 12.49], [3.366, 1.736, 6.344], [7.773, 1.135, 8.556], [0.888, 9.844, 7.645], [2.376, 6.416, 11.517], [8.456, 7.984, 7.222], [6.737, 3.186, 5.745], [3.498, 5.934, 12.563], [7.424, 0.042, 9.743], [1.851, 8.677, 5.461], [2.873, 5.522, 17.667], [4.716, 2.124, 22.873], [4.873, 6.128, 15.275], [8.017, 3.066, 19.184], [1.267, 8.402, 19.253], [2.964, 0.975, 23.297], [9.846, 4.615, 19.616], [1.199, 4.359, 17.418], [2.962, 10.041, 21.769], [6.468, 10.04, 21.768], [8.957, 9.37, 16.963], [4.715, 3.377, 21.291], [4.873, 5.801, 18.115], [6.467, 8.667, 23.238], [9.966, 8.666, 23.249], [8.226, 8.629, 21.286], [2.222, 6.781, 18.997], [2.963, 6.228, 23.298], [4.595, 8.517, 17.456], [4.715, 0.652, 21.482], [9.963, 4.786, 21.774], [8.215, 5.904, 21.478], [6.466, 0.975, 23.296], [9.745, 2.078, 18.993], [8.324, 8.851, 19.014], [4.715, 7.374, 22.87], [8.978, 5.814, 18.109], [1.207, 8.628, 21.286], [8.218, 3.379, 21.289], [9.97, 9.938, 19.563], [0.986, 6.432, 14.422], [2.898, 9.694, 19.688], [1.214, 0.655, 21.48], [2.962, 4.788, 21.776], [4.714, 5.902, 21.483], [1.033, 3.323, 19.161], [2.438, 6.956, 16.386], [6.467, 3.416, 23.244], [10.463, 1.647, 16.211], [8.217, 0.655, 21.477], [6.456, 3.037, 15.359], [6.803, 8.575, 15.482], [1.214, 3.377, 21.294], [2.961, 8.667, 23.237], [6.465, 6.226, 23.296], [8.217, 2.122, 22.871], [6.465, 4.788, 21.773], [5.738, 7.131, 16.833], [4.716, 8.627, 21.286], [4.249, 3.448, 17.306], [1.239, 9.354, 17.486], [4.931, 3.91, 19.104], [8.216, 0.213, 14.638], [6.698, 4.653, 19.715], [7.427, 7.196, 18.041], [8.217, 7.374, 22.869], [8.196, 4.092, 17.55], [9.961, 3.414, 23.247], [5.523, 1.897, 16.685], [10.698, 0.657, 17.846], [1.212, 7.375, 22.87], [2.918, 4.316, 19.567], [9.962, 6.223, 23.298], [9.965, 10.036, 21.771], [9.965, 0.971, 23.298], [1.213, 5.903, 21.482], [4.651, 9.906, 18.807], [6.178, 2.278, 18.735], [4.049, 0.604, 17.424], [3.006, 6.616, 14.415], [2.965, 3.417, 23.249], [1.214, 2.121, 22.876], [7.452, 6.406, 11.186], [0.423, 7.958, 15.921], [3.185, 10.24, 15.444], [1.722, 1.636, 18.524], [6.45, 1.519, 13.65], [2.37, 1.631, 14.439], [2.602, 4.302, 14.689], [6.912, 0.356, 17.023], [5.87, 4.613, 14.001], [9.885, 7.454, 19.02], [9.988, 3.147, 13.727], [0.085, 0.903, 14.325], [5.898, 8.46, 13.376], [9.433, 7.065, 11.528], [1.575, 7.684, 12.193], [9.743, 6.135, 16.373], [6.567, 9.764, 19.594], [4.617, 2.953, 13.422], [6.409, 8.289, 10.992], [0.399, 4.514, 15.288]]}, "notes_on_the_results": {"known_limit": "Where our DFT code holds a lanthanide's 4f shell in the core, it uses pslibrary's PAW files with an added f projector. That projector was set by agreement with VASP, so a repeat in VASP isn't wholly independent. "}, "run_times": ["melt and quench of 2 cells with the learned potential PET-MAD, 64 runs (164 atoms): 2,231 to 6,120 s each on 4 vCPUs (AMD EPYC, Intel Xeon).", "r²SCAN relaxation in our DFT code, 128 runs (164 atoms): 119 to 1,340 s each on 16 vCPUs (AMD EPYC, Intel Xeon).", "HSE06 single point in our DFT code, 4 runs (164 atoms): 562 to 1,025 s each on 16 vCPUs (AMD EPYC, Intel Xeon)."]}